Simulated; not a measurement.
{"material": "amorphous As₂₆Se₇₄", "nominal_atomic_percent": {"As": 26.0, "Se": 74.0}, "how_its_cells_were_made": "A learned potential (a NEP) cooled 6 melts of about 100 atoms (starting temperature 1200 K) at 0.7 K/ps, under 0.3 GPa, and another, PET-MAD, annealed them. VASP, in r²SCAN+rVV10 without spin, then relaxed each glass's atoms and volume at 0 K. The melts were cooled under a load, which was chosen to bring six trial glasses near their measured densities. So fast a quench leaves more disorder than a real glass has, and the composition may really crystallise or unmix.", "cell": "Number 5 of 6. One cell's values scatter about the glass's.", "atoms_in_the_cell": {"As": 26, "Se": 74}, "structure": {"method": "A learned potential's quench, last relaxed in r²SCAN+rVV10 by our DFT code.", "cubic_cell_side_angstrom": 14.383, "positions_angstrom": {"As": [[4.18, 5.0, 9.76], [11.35, 11.12, 9.45], [2.96, 3.66, 4.04], [9.85, 13.67, 10.91], [13.89, 13.49, 7.6], [8.69, 3.6, 6.42], [1.57, 6.49, 11.47], [7.56, 0.87, 9.2], [6.34, 7.92, 4.5], [2.04, 1.07, 6.78], [10.35, 10.44, 1.23], [13.21, 12.14, 4.54], [4.61, 5.76, 6.46], [0.14, 1.99, 12.63], [5.01, 2.62, 1.38], [7.46, 4.82, 10.78], [9.56, 10.33, 12.23], [10.04, 1.03, 4.76], [11.58, 13.8, 1.72], [9.97, 7.02, 11.11], [3.99, 11.39, 2.11], [8.41, 2.85, 14.1], [1.81, 4.4, 0.3], [4.3, 13.8, 10.83], [12.86, 5.6, 1.73], [4.48, 6.62, 13.6]], "Se": [[3.52, 5.73, 1.33], [11.87, 10.07, 11.53], [12.08, 4.25, 7.07], [1.59, 4.52, 5.83], [1.82, 11.38, 10.47], [6.73, 6.94, 6.68], [12.29, 1.06, 12.87], [8.1, 2.41, 4.4], [4.53, 13.04, 8.53], [5.48, 11.1, 9.47], [13.2, 10.3, 8.09], [1.23, 11.37, 12.73], [2.87, 2.21, 0.35], [12.72, 6.93, 9.43], [6.24, 3.8, 14.0], [5.11, 3.8, 5.11], [0.25, 3.98, 2.11], [12.96, 6.39, 13.82], [2.71, 8.09, 12.93], [7.83, 6.1, 3.96], [8.44, 6.21, 1.63], [5.86, 6.59, 10.32], [8.55, 8.92, 10.55], [11.24, 4.59, 4.83], [2.48, 3.27, 7.61], [3.47, 9.85, 9.75], [11.77, 1.65, 0.71], [7.95, 0.84, 1.1], [0.79, 0.58, 10.79], [8.33, 12.92, 8.88], [2.52, 6.65, 9.19], [8.27, 10.63, 6.02], [1.93, 12.67, 1.65], [2.56, 1.32, 4.42], [5.8, 8.32, 0.45], [9.64, 1.54, 11.04], [1.77, 10.11, 4.25], [0.86, 8.29, 5.4], [10.39, 10.27, 4.95], [2.94, 4.57, 11.88], [5.82, 1.21, 7.53], [5.3, 10.37, 13.72], [12.75, 10.63, 1.1], [13.11, 8.18, 4.38], [14.03, 1.35, 6.8], [7.75, 12.87, 6.24], [2.28, 13.27, 13.82], [14.18, 8.74, 9.54], [4.01, 7.21, 4.65], [13.72, 3.8, 11.2], [5.7, 0.43, 0.62], [9.61, 4.22, 1.42], [6.7, 3.4, 7.86], [11.83, 12.88, 6.49], [7.11, 11.65, 0.02], [11.9, 2.51, 3.99], [13.77, 5.73, 7.62], [3.09, 9.21, 2.4], [13.47, 14.12, 3.19], [12.07, 13.41, 9.96], [12.49, 12.63, 14.21], [10.02, 1.65, 7.09], [4.35, 11.94, 4.47], [9.73, 8.73, 14.04], [8.48, 5.91, 12.68], [9.93, 8.91, 3.07], [0.86, 12.49, 5.76], [6.29, 13.17, 3.81], [9.3, 5.5, 9.36], [6.3, 0.69, 11.26], [13.86, 7.75, 2.19], [3.01, 1.41, 10.51], [7.32, 11.53, 2.42], [12.04, 4.6, 12.59]]}}, "density": {"method": "The volume that VASP's r²SCAN+rVV10 gave after the learned potential's quench.", "known_error": "It was about 4% under the measured density in 32 chalcogenide glasses and films.", "g_per_cm3": 4.35}, "thermal_conductivity": {"method": "Calculated by the harmonic theory of Allen and Feldman, in r²SCAN+rVV10 without spin, by our plane-wave PAW DFT code. That relaxed the cell's atoms again at its volume, to 0.003 eV/Å, and found its force constants by perturbation theory, at 300 eV and Γ. They were interpolated to 4×4×4 wavevectors, with the long-ranged forces of the Born charges. A mode's diffusivity sums its couplings to the others by the heat flux, and we gave that sum's delta function a Gaussian's standard deviation of 0.37 meV, which is four spacings of the lower half of the modes. The modes have Bose–Einstein statistics, and the structure is frozen at every temperature. Anharmonicity, the long free paths of sound waves, any electrons' heat and a film's interfaces are left out.", "known_error": "It usually reads low, and it failed its check on changes. For about 35 chalcogenide glasses and films at room temperature, it gave a median of about 0.75 of the measured value, and 0.6 to 1.15 for eight in ten. Most bulk selenides read about 0.7, as did Ge₂Sb₂Te₅, the best-measured film, while one laboratory's films and two Te-rich glasses mostly read high. It followed the changes among bulk Ge–Ga–Se glasses, but among like tellurides it did worse than assuming none. Other temperatures are unchecked, and many such glasses soften or crystallise below 600 K.", "at_300_k_w_per_m_k": 0.142, "along_x_y_and_z_at_300_k_w_per_m_k": [0.143, 0.147, 0.135], "by_temperature_w_per_m_k": {"100 K": 0.129, "150 K": 0.136, "200 K": 0.139, "250 K": 0.141, "300 K": 0.142, "400 K": 0.143, "500 K": 0.143, "600 K": 0.143}}, "dielectric_response": {"method": "Perturbation theory in r²SCAN+rVV10 by our DFT code, on one shifted k-point, with the ions' part from the harmonic modes at Γ. One soft mode can dominate that part in a cell.", "known_error": "These weren't checked against measurements, and defect levels in a quenched cell's gap can inflate them. In 99 chalcogenide cells the electronic constant was a median 6% above that of a method in VASP, and the static one 9%.", "electronic_dielectric_constant": 8.84, "static_dielectric_constant": 13.2, "mean_born_charges_e": {"As": 1.77, "Se": -0.62}}, "run_times": ["r²SCAN+rVV10 relaxation, perturbation theory with a field and Allen–Feldman sums in our DFT code (100 atoms): 1,213 s on 16 vCPUs (AMD EPYC)."]}